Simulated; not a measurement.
{"formula": "TiZn5", "space_group": "Immm", "property": "Bader charges", "method": {"name": "r²SCAN, with Bader's analysis of the density", "program": "our DFT code", "known_error": "In our tests on over 100 crystals, our DFT code's and VASP's mean charges of an element differed by 0.01 e in the median, and by about 0.3 e at most, in perchlorates, where our DFT code's match a calculation with all the electrons."}, "notes": ["Sites are numbered by element in the order of the structure's list, and are given only where an element's atoms differ by 0.05 e or more.", "A Bader charge is not an oxidation state: in a salt it's usually smaller, and in an alloy it also counts how the atoms share the space.", "Our own script averages the atoms' charges, and gives any maximum of the density on a bond between two like atoms of a non-metal or metalloid to those atoms.", "Electrons between the atoms, as in an electride, count as an atom's unless the density has a maximum there.", "The remaining notes are on the crystal's structure and ground state.", "r²SCAN can give a metal moments that are too large, or that the real one lacks, and can choose the wrong order."], "caution": "The crystal's structure or ground state is in some doubt; see the notes after the results.", "values": {"mean_charges_e": {"Ti": 1.22, "Zn": -0.24}, "charges_of_unlike_sites_e": {"Zn1": -0.08, "Zn2": -0.29}, "mean_basin_volumes_Å3": {"Ti": 11.6, "Zn": 15.5}}, "structure": {"cell": {"a": 4.147, "b": 5.567, "c": 7.724}, "sites": [["Ti", "2a", 0, 0, 0], ["Zn", "2d", 0.5, 0, 0.5], ["Zn", "8l", 0, 0.2497, 0.3361]], "relaxed_in": "r²SCAN", "starting_structure": "a calculated one from the Alexandria database"}, "ground_state": {"method": "r²SCAN", "program": "our DFT code", "energy_above_hull_meV_per_atom": 61, "magnetic_order": "antiferromagnetic", "kind_of_order_is_decided_in_this_method": false}, "notes_on_the_results": {"notes": ["The remaining notes are on the crystal's structure and ground state.", "Another structure of this formula, one from Alexandria in space group Cmmm, lies 44 meV per atom below the crystal.", "The magnetic order is undecided, since the lowest states are too close to rank with confidence."]}, "run_times": {"this_property": ["Our DFT code, r²SCAN single point with Bader charges (12 atoms, 576 k-points, spin-polarised): 91 s on 16 vCPUs (Intel Xeon)."]}}